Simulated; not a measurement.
{"formula": "Rb2HgPb", "space_group": "Cmcm", "property": "band gap", "method": {"name": "HSE06, without phonons or spin–orbit coupling, but for the values that name the coupling", "program": "dft", "known_error": "In our tests on 27 semiconductors to which it gave under 1 eV, HSE06 missed the measured gap by 0.2 eV on average."}, "notes": ["The change that spin–orbit coupling makes to the gap is from HSE06 made self-consistent with it.", "In our tests on 16 gaps under 4 eV, HSE06 with the coupling was 0.2 eV narrower than measured on average, and it can be 1 eV narrower in an ionic crystal.", "Coordinates of k are in the reciprocal axes of the conventional cell."], "values": {"band_gap_eV": 0.47, "gap_type": "indirect", "valence_top_at": "zone-boundary point k = (1, 0, 0)", "conduction_bottom_at": "Γ", "least_direct_gap_eV": 0.61, "least_direct_gap_at": "Γ", "band_gap_with_spin_orbit_eV": 0.56, "least_direct_gap_with_spin_orbit_eV": 0.72}, "structure": {"cell": {"a": 11.489, "b": 8.51, "c": 7.037}, "sites": [["Rb", "8g", 0.1697, 0.3381, 0.25], ["Hg", "4a", 0, 0, 0], ["Pb", "4c", 0, 0.7344, 0.25]], "relaxed_in": "r²SCAN", "starting_structure": "a calculated one from the Alexandria database"}, "ground_state": {"method": "r²SCAN", "program": "dft", "energy_above_hull_meV_per_atom": 6, "band_gap_eV": 0.34, "band_gap_with_spin_orbit_eV": 0.44, "magnetic_order": "none"}, "notes_on_the_results": {"notes": ["The coupling changes the ground state's gap by at most a third, and on average narrows its direct gaps by under a third of the least one, so the bands are taken not to be inverted by it."]}, "run_times": {"this_property": ["HSE06 single point with band energies, 2 runs (8 atoms): 13 s (3×3×3 k-mesh, bands at 5 k-points) and 22 s (60 k-points, bands at 3 k-points) on 16 vCPUs (Intel Xeon).", "HSE06+SOC single point with band energies (8 atoms, 3×3×3 k-mesh, bands at 3 k-points): 94 s on 32 vCPUs (Intel Xeon).", "Together these used 59 vCPU-minutes."]}}